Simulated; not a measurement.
{"property": "capture of carriers at a defect's level", "host": "β-Si₃N₄", "formula": "Si3N4", "space_group": "P6_3/m", "defect": "Si on a site of N next to a vacancy of N", "symbol": "Si_N–v_N", "level": "(0/-1)", "lies_on": "site 2 of N's 2 kinds (3 Si at a mean 1.74 Å in the crystal) and site 2 of N's 2 kinds (3 Si at a mean 1.74 Å in the crystal)", "method": "Every value is calculated by DFT, and not measured, in our plane-wave PAW DFT code. Each is under its method's name: the screened hybrid HSE06; DD-r²SCAN, which is r²SCAN with a share of 1/ε∞ = 0.248 of unscreened exact exchange; the middle-range hybrid HISS; or plain r²SCAN, whose gap is too narrow. The cell has 168 sites, on r²SCAN's lattice, with one mean-value k-point and smooth cutoffs centred on 480 eV (HSE06 and HISS) and 510 eV (DD-r²SCAN and r²SCAN). Each charge's start came from a search of many sites, shapes and spins in r²SCAN and HSE06, on an earlier build. HSE06 relaxed those starts. To find two states that a downhill path joins, one charge's structure is then given the other charge and relaxed. Each method relaxed both states at those spins, and followed each along the line through the minima, with closed shells kept unpolarised. Lower electronic states were searched for at both minima's structures, and not at the other points. The points take a looser SCF tolerance than the default, which moved a test's energy by under 0.2 meV. Where the carrier leaves its orbital on the defect, the difference of the two curves is extended as a straight line. Levels have Kumagai and Oba's correction (Phys. Rev. B 89, 195205), and count from that method's own band edges. The ions beyond the cell are added, as a second vibration that a point charge displaces, to the relaxation energies, Huang–Rhys factors, light, barriers and cross-sections. Cross-sections follow Alkauskas, Yan and Van de Walle (Phys. Rev. B 90, 075202), on each method's anharmonic curves. All take HSE06's electron–phonon coupling with the bands within 26 meV of the edge, uncorrected for the cell's charge, and a point charge's Sommerfeld factor at HSE06's harmonic mean mass. That analysis is by our own code. There is no spin–orbit coupling, dispersion term, vibrational entropy or narrowing of the gap by vibrations.", "lab_check": {"result": "This kind missed most of the marks that were set before it was compared with measurements. Only its levels passed. The figures are HSE06's, mostly for Si, Ge and GaN, and no gate oxide or silicon nitride was checked.", "levels": "Passed in HSE06 and DD-r²SCAN, and missed in the other two. 55 of 57 were found, and missed by 0.13 eV on average (10% of the gap), and by up to 0.67. DD-r²SCAN's missed by 0.13, HISS's by 0.18 and r²SCAN's by 0.28. Differences within a host missed by 0.14 eV, which is 90% of their mean size, though those over 0.2 eV had the right sign in 93% of pairs. The only three in oxides (Ga₂O₃ and ZnO) were all about 0.4 eV too shallow (34 to 71% of their depth). HSE06's gaps of GaN and AlN are 8% too narrow, and the other hybrids' 5 to 16% too wide. Oxides' gaps may be further off.", "relaxation_energies": "Missed. 20 were too large by 0.17 eV on average (53% of the measured mean), as an offset and not a factor, and the other hybrids' were larger still. In GaN about 0.07 eV of that comes from how the measured ones are defined. Changes within a host were good to 28%, and those over 0.1 eV had the right sign in 96% of pairs. Ten phonon energies were 37% too low, largely as they leave out the ions beyond the cell.", "light": "Missed. All 16 energies were too low, by 0.45 eV on average (17%; DD-r²SCAN's missed by 12% and HISS's by 11%) and by up to 1.3 in ZnO, though changes over 0.2 eV within a host all had the right sign. Ten widths in GaN were within 11% on average, but their order was unreliable.", "cross_sections": "Missed badly. 30 of 44 got a value. The 16 that release under three times their relaxation energy were off by a median factor of 10, and by up to 10⁵. The other 14 were off by a median factor of about 6,000, and by up to 10¹⁰ or more, nearly all too low, as were all 7 at attractive centres.", "barriers": "Missed. The cross-sections' own had a value for only 11, which missed by 0.02 eV on average, or as much as their size. Of the 16 classical barriers on the curves, 8 were under 0.1 eV, and the rest were 0.12 to 2.3 eV. So a high barrier or a small cross-section here doesn't show that the real capture is slow."}, "known_error": "A random sample, of 69 levels of 25 defects, was repeated in HSE06 in a cell about twice as large, at one k-point. In gaps over 2 eV the levels moved by 0.3% of the gap on average, the relaxation energies by 1.5% of their mean and the barriers by 5% of theirs. In narrower gaps those were 1.3%, 7% and 27%, the last mostly in a few cases. Cross-sections typically moved under twofold, but at worst by over 10⁵ (in Ge). By the later, fuller set of those repeats, about one in nine distances between the minima, and one in seven Huang–Rhys factors, moved by 10% or more. Searching 26 crossings in all coordinates changed their barriers by about 20% of their mean, and lowered 5 by over 0.1 eV. In a small cell, VASP's HSE06 repeated 172 sums of the two relaxation energies to 0.3% of their mean in the wider gaps, and to 0.5% in the narrower. In one more it ended in another electronic state, and was 55% higher. A barrier that rests on an extended curve is rough. Searching 61 defects again, with three times the random moves, found a lower state at 7 of their 183 stable charges (4%).", "definitions": "Q is the mass-weighted distance along the straight line from the higher charge's minimum (x = 0) to the lower's (x = 1). A charge's relaxation energy is its energy at the other's structure above its own minimum. Its phonon energy is from the cell's curvature along Q about that minimum, and its Huang–Rhys factor counts the phonons in its relaxation. A barrier on the curves is the least classical energy at which the two states meet, with the carrier at its band's edge. Tunnelling or a crossing off the line can make a real activation energy far lower, and a repulsive centre's field adds to it. Marcus's is (released − λ)²/4λ, for the mean relaxation energy λ, where the two are within twofold. A capture is inverted if it releases more than the final charge's relaxation energy. Light's energies are vertical ones, between the level and that band's edge. They're given where they lie in the gap and both charges keep the carrier on the defect, and don't show that it glows. A width is at half height, for a Gaussian. It takes one vibration along the line for all those in the cell, and so is narrower than they would give wherever soft and stiff ones both take part. A cross-section is for direct capture by many phonons alone, into one final structure, and is the coefficient over √(3kT/m), with the density-of-states mass. It leaves out capture through excited or hydrogen-like states, other vibrations, Auger capture and light, so a real one can be far larger. The carrier is taken to be in its band, though many oxides trap holes by themselves. A host's atom between the sites, with an empty site beside it, has sometimes just swung aside by about 1 Å, with its bonds whole. A small v is a vacancy.", "notes_with_values_in_HSE06_unless_they_name_another_method": ["Some of these results are doubtful; see the notes after them."], "band_gap_eV": {"HSE06": 5.77, "DD-r²SCAN": 6.95, "HISS": 6.62, "r²SCAN": 4.99}, "level_above_valence_band_eV": {"HSE06": 2.88, "DD-r²SCAN": 3.4, "HISS": 3.45, "r²SCAN": 2.21}, "distance_between_the_minima_u½Å": {"HSE06": 2.09, "DD-r²SCAN": 2.08, "HISS": 2.13, "r²SCAN": 1.91}, "longest_move_of_an_atom_Å": {"HSE06": 0.18, "DD-r²SCAN": 0.18, "HISS": 0.19, "r²SCAN": 0.16}, "part_of_each_relaxation_energy_from_ions_beyond_the_cell_eV": 0.21, "states": [{"charge": 0, "net_spin_μB": 0, "structure_in_HSE06": "One Si lies between the sites, with 4 Si at 2.16 to 2.43 Å and 1 N at 2.73 Å. A 3-fold site of N is empty, 1.00 Å from the Si. A 3-fold site of N is empty, 2.18 Å from the Si. The two empty sites are 2.81 Å apart. Of the host's other atoms, these have drawn together: Si–Si from 3.05 to 2.52 Å.", "relaxation_energy_eV": {"HSE06": 0.72, "DD-r²SCAN": 0.76, "HISS": 0.8, "r²SCAN": 0.66}, "phonon_energy_meV": {"HSE06": 33, "DD-r²SCAN": 34, "HISS": 34, "r²SCAN": 33}, "Huang_Rhys_factor": {"HSE06": 17.0, "DD-r²SCAN": 18.0, "HISS": 19.0, "r²SCAN": 15.0}}, {"charge": -1, "net_spin_μB": 1, "structure_in_HSE06": "One Si lies between the sites, with 4 Si at 2.17 to 2.54 Å and 1 N at 2.80 Å. A 3-fold site of N is empty, 1.11 Å from the Si. A 3-fold site of N is empty, 2.25 Å from the Si. The two empty sites are 2.81 Å apart. Of the host's other atoms, these have drawn together: Si–Si from 3.05 to 2.48 Å.", "relaxation_energy_eV": {"HSE06": 0.75, "DD-r²SCAN": 0.78, "HISS": 0.8, "r²SCAN": 0.7}, "phonon_energy_meV": {"HSE06": 31, "DD-r²SCAN": 32, "HISS": 32, "r²SCAN": 33}, "Huang_Rhys_factor": {"HSE06": 19.0, "DD-r²SCAN": 19.0, "HISS": 20.0, "r²SCAN": 17.0}}], "electron_capture": {"reaction": "Si_N–v_N(0) + e⁻ → Si_N–v_N(-1)", "centre": "neutral", "energy_released_eV": {"HSE06": 2.89, "DD-r²SCAN": 3.55, "HISS": 3.18, "r²SCAN": 2.78}, "barrier_on_the_curves_eV": {"DD-r²SCAN": "over 2.5"}, "Marcus's_barrier_eV": {"HSE06": 1.57, "DD-r²SCAN": "over 2.5", "HISS": 1.76, "r²SCAN": 1.61}, "emitted_light_eV": {"HSE06": 2.14, "DD-r²SCAN": 2.77, "HISS": 2.37, "r²SCAN": 2.08}, "its_width_at_0_K_eV": {"HSE06": 0.5, "DD-r²SCAN": 0.51, "HISS": 0.51, "r²SCAN": 0.49}, "absorbed_light_that_frees_the_carrier_eV": {"HSE06": 3.61, "DD-r²SCAN": 4.31, "HISS": 3.98, "r²SCAN": 3.44}, "doubts_on_the_cross_section": "In HSE06 the capture releases over three times its relaxation energy, where one vibration gives far too little, and other routes usually take over.", "direct_multiphonon_cross_section_at_300_K_cm²": {"HSE06": "under 1e-24", "DD-r²SCAN": "under 1e-24", "HISS": "under 1e-24", "r²SCAN": "under 1e-24"}, "in_HSE06": {"coupling_eV_per_u½Å": 0.0009, "coupling_taken_at": "Si_N–v_N(-1)", "Sommerfeld_factor_at_300_K": 1.0}}, "hole_capture": {"reaction": "Si_N–v_N(-1) + h⁺ → Si_N–v_N(0)", "centre": "attractive", "energy_released_eV": {"HSE06": 2.88, "DD-r²SCAN": 3.4, "HISS": 3.45, "r²SCAN": 2.21}, "barrier_rests_on_an_extended_curve_in": "HSE06, DD-r²SCAN and HISS", "barrier_on_the_curves_eV": {"DD-r²SCAN": "over 2.5", "HISS": "over 2.5"}, "Marcus's_barrier_eV": {"HSE06": 1.56, "DD-r²SCAN": 2.25, "HISS": 2.19, "r²SCAN": 0.86}, "emitted_light_eV": {"HSE06": 2.16, "DD-r²SCAN": 2.64, "HISS": 2.65, "r²SCAN": 1.55}, "its_width_at_0_K_eV": {"HSE06": 0.48, "DD-r²SCAN": 0.49, "HISS": 0.5, "r²SCAN": 0.47}, "absorbed_light_that_frees_the_carrier_eV": {"HSE06": 3.63, "DD-r²SCAN": 4.18, "HISS": 4.25, "r²SCAN": 2.91}, "doubts_on_the_cross_section": "In HSE06 the capture releases over three times its relaxation energy, where one vibration gives far too little, and other routes usually take over. An attractive centre often captures much faster through its hydrogen-like states.", "direct_multiphonon_cross_section_at_300_K_cm²": {"HSE06": 6.3e-24, "DD-r²SCAN": "under 1e-24", "HISS": "under 1e-24", "r²SCAN": 4.6e-20}, "in_HSE06": {"coupling_eV_per_u½Å": 0.016, "coupling_taken_at": "Si_N–v_N(0)", "Sommerfeld_factor_at_300_K": 21.0, "coefficient_at_300_K_cm³_per_s": 7.3e-17, "cross_section_cm²": {"150 K": 2.7e-24, "450 K": 2.5e-23}, "its_activation_energy_near_300_K_eV": 0.06}}, "agreement_between_methods": {"the_level_lies": {"in the gap's lower half": "HSE06, DD-r²SCAN and r²SCAN", "in the gap's upper half": "HISS"}, "the_lower_barrier_on_the_curves_is": {"the electron's": "HSE06 and HISS", "neither, within 0.05 eV or both too high": "DD-r²SCAN", "the hole's": "r²SCAN"}, "the_electron's_capture_is": {"inverted": "HSE06, DD-r²SCAN, HISS and r²SCAN"}, "the_hole's_capture_is": {"inverted": "HSE06, DD-r²SCAN, HISS and r²SCAN"}, "range_of_λ_among_the_hybrids_as_percent_of_its_mean": 9}, "atoms_in_HSE06": {"orbital_that_takes_the_carrier": "By Löwdin's projections at x = 0.5 and one k-point, which can make like atoms differ, it has 35% on Si5 (mostly p), 16% on Si1 (mostly p), 12% on Si4 (mostly p), 6% on Si2 (mostly p) and 6% on N1 (mostly p), and 2% on the half of the atoms that is furthest from the defect.", "bonds_and_near_distances_that_change_most_Å_from_0_to_-1": ["Si5–Si3 3.249 → 3.080", "Si6–Si2 3.512 → 3.379", "Si2–Si5 3.221 → 3.109", "Si5–Si1 2.428 → 2.538", "Si4–Si1 2.262 → 2.210", "Si7–N1 1.760 → 1.716", "Si2–Si3 2.524 → 2.481", "Si5–N3 1.727 → 1.762", "Si5–N2 1.718 → 1.751"], "columns": "atom | place at x = 0, in Å from the defect's middle | move to x = 1, in Å | moments at x = 0 and 1, in μB", "nearest_atoms": ["Si1 | 0.18 -0.48 0.37 | 0.14 -0.12 0.01 | 0.00 0.12", "Si2 | -0.72 0.47 -1.35 | 0.07 -0.06 0.06 | 0.00 0.08", "Si3 | 1.21 1.67 -2.44 | -0.02 -0.02 0.06 | 0.00 0.06", "Si4 | -0.47 -2.65 0.50 | -0.07 0.01 -0.01 | 0.00 0.09", "Si5 | 1.41 1.56 0.80 | -0.04 0.12 -0.11 | 0.00 0.31", "Si6 | -0.80 0.33 2.16 | 0.07 -0.02 -0.07 | 0.00 0.02", "N1 | 1.56 3.30 0.53 | 0.04 0.13 0.06 | 0.00 0.06", "N2 | 0.56 1.42 2.29 | 0.00 0.07 -0.06 | 0.00 0.03", "N3 | 3.06 1.07 0.62 | -0.02 0.03 -0.01 | 0.00 0.02", "Si7 | 3.17 4.02 0.55 | 0.03 0.06 0.01 | 0.00 0.01"]}, "curves_in_HSE06": {"columns": "x | Q in u½Å | the cell's energy in eV above its own minimum, of Si_N–v_N(0) | of Si_N–v_N(-1). Brackets mark a point that the curve leaves out, as one charge's electrons are changing their state there or before it, and a dash one that wasn't obtained.", "points": ["-2.06 | -4.30 | 2.603 | (5.218)", "-1.53 | -3.19 | 1.406 | 3.587", "-0.51 | -1.06 | 0.148 | 1.251", "0.00 | 0.00 | 0.000 | 0.540", "0.25 | 0.52 | 0.034 | 0.300", "0.50 | 1.04 | 0.135 | 0.132", "0.75 | 1.57 | 0.298 | 0.033", "1.00 | 2.09 | 0.519 | 0.000", "1.52 | 3.17 | 1.141 | 0.134", "2.10 | 4.38 | 2.064 | 0.592", "2.70 | 5.64 | (3.221) | 1.400", "3.32 | 6.94 | (4.670) | 2.607"]}, "repeats": {"HSE06_in_84_sites_at_one_k_point": {"level_above_valence_band_eV": 2.81, "distance_u½Å": 1.97, "relaxation_energies_eV": [0.73, 0.75], "barriers_eV": {"electron": 1.76, "hole": 1.94}, "sum_of_that_cell's_own_two_relaxation_energies_at_those_structures_eV": {"HSE06 in our DFT code": 0.96, "HSE06 in VASP 6.6.1, at 600 eV": 0.963}}}, "host_crystal": {"primitive_cell_Å": ["0.0000 0.0000 -2.9061", "3.8027 -6.5865 0.0000", "-7.6055 0.0000 0.0000"], "supercell_matrix": [[0, 2, 1], [0, 1, -1], [-4, -1, 0]], "nearest_image_Å": 13.2, "means_over_directions_in_r²SCAN": {"optical_permittivity": 4.02, "static_permittivity": 7.75, "mean_longitudinal_optical_phonon_meV": 130}, "masses_of_one_band_and_valley_in_HSE06": {"electron": {"density_of_states": 0.71, "harmonic_mean": 0.47}, "hole": {"density_of_states": 1.0, "harmonic_mean": 0.96}}}, "notes_on_the_results": {"notes_with_values_in_HSE06_unless_they_name_another_method": ["This Si_N–v_N(0) lies 0.76 eV above the lowest that was found at that charge, which lies on site 1 of N's 2 kinds (3 Si at a mean 1.73 Å in the crystal) and site 2 of N's 2 kinds (3 Si at a mean 1.74 Å in the crystal). The level between the two charges' lowest states, which needs a change of site, is at 3.64 eV from the valence band's edge.", "Si_N–v_N(-1) is never the lowest charge (a negative U), by at least 0.02 eV: 0 and -2 are equal at 3.62 eV from the valence band's edge, though their lowest states and its own aren't all on one kind of site."]}, "run_times": ["HSE06 relaxation and search for lower electronic states in our DFT code, 4 runs (167 atoms): 14 to 26 s each on one H200.", "HSE06 in our DFT code: both charges' relaxations, the points of both curves, and the searches for lower electronic states, 2 runs (83 to 167 atoms): 68 to 109 s each on one H200.", "HSE06 relaxation of the perfect supercell, and band edges in the primitive cell, in our DFT code, 2 runs (84 to 168 atoms): 14 to 27 s each on one H200.", "HSE06 electron–phonon couplings with the band edges in our DFT code (167 atoms): 89 s on one H200.", "DD-r²SCAN in our DFT code: both charges' relaxations, the points of both curves, and the searches for lower electronic states (167 atoms): 149 s on one H200.", "DD-r²SCAN relaxation of the perfect supercell, and band edges in the primitive cell, in our DFT code (168 atoms): 17 s on one H200.", "HISS in our DFT code: both charges' relaxations, the points of both curves, and the searches for lower electronic states (167 atoms): 192 s on one H200.", "HISS relaxation of the perfect supercell, and band edges in the primitive cell, in our DFT code (168 atoms): 37 s on one H200.", "r²SCAN in our DFT code: both charges' relaxations, the points of both curves, and the searches for lower electronic states (167 atoms): 284 s on 32 vCPUs (AMD EPYC).", "r²SCAN relaxation of the perfect supercell, and band edges in the primitive cell, in our DFT code (168 atoms): 12 s on 32 vCPUs (AMD EPYC)."]}